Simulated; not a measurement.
{"formula": "Rh4Ga3Sn", "space_group": "I4/mmm", "property": "Mössbauer parameters", "of": {"nucleus": "119Sn"}, "method": {"name": "r²SCAN", "program": "dft", "known_error": "In our tests its isomer shifts missed 27 measured ones by 0.12 mm/s on average, and its splittings were typically a quarter off, and too large for tin(II)."}, "notes": ["The parameters are for atoms at rest. Velocities are for the γ ray of 23.87 keV. The splitting has the sign of eQVzz, for the excited level's tabulated quadrupole moment Q of −132 mb (Stone, IAEA, INDC(NDS)-0833, 2021).", "The isomer shift is against CaSnO₃ or SnO₂, from the density at the nucleus by a straight line that is fitted to the measured shifts of 27 sites. How well it ranks similar crystals hasn't been tested.", "Spin–orbit coupling is left out, which can move the gradients at and beside Sn. In our tests it moved some heavy elements' by next to nothing, and Bi's in Bi₂Se₃ by over half."], "values": {"sites": {"Sn": {"isomer_shift_mm_per_s": 1.34, "quadrupole_splitting_mm_per_s": 0.75, "Vzz_1e21_V_per_m2": -9.0, "asymmetry": 0, "Vzz_axis": "along c"}}}, "structure": {"cell": {"a": 4.176, "c": 13.224}, "sites": [["Rh", "8g", 0, 0.5, 0.1318], ["Ga", "2a", 0, 0, 0], ["Ga", "4e", 0, 0, 0.2481], ["Sn", "2b", 0, 0, 0.5]], "relaxed_in": "r²SCAN", "starting_structure": "a calculated one from the Alexandria database"}, "ground_state": {"method": "r²SCAN", "program": "dft", "energy_above_hull_meV_per_atom": 71, "magnetic_order": "none"}, "notes_on_the_results": {"notes": ["By Löwdin's projections, Sn's valence shell holds 1.15 s and 2.54 p electrons, of which the p orbital along the axis of Vzz holds 0.90 electrons, and the two across it 0.82 each on average. These counts move charge from anions to cations, so they compare only between sites with like neighbours, and to about 0.03 electron. In our tests an imbalance of under 0.2 electron followed the gradient poorly. In a few test crystals an s electron was worth about +3.6 mm/s of shift, and a p electron −0.4."]}, "run_times": {"this_property": ["r²SCAN single point with electric field gradients (8 atoms, 4,000 k-points): 17 s on 16 vCPUs (AMD EPYC).", "r²SCAN single point with electric field gradients (8 atoms, 1,728 k-points): 24 s on 4 vCPUs (AMD EPYC).", "r²SCAN single point (8 atoms, 800 k-points): 18 s on 4 vCPUs (AMD EPYC).", "Together these used 7.3 vCPU-minutes."]}}